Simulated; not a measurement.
{"formula": "SrTe", "space_group": "Fm-3m", "property": "the gap and the moments in a hybrid functional", "method": {"name": "a hybrid functional, starting from the crystal as relaxed in r²SCAN+rVV10", "program": "dft", "settings": {"hybrid": "r2SCAN0"}, "run_in": "r²SCAN0", "as_run": ["The DFT code calculated the crystal as relaxed in r²SCAN+rVV10, with no atom moved, in r²SCAN0, which has 25% exact exchange at every range, with the rest of exchange and correlation from r²SCAN."], "in_general": "Bands and any moments are made self-consistent in the hybrid from the ground state's magnetic order, with atoms held and without spin–orbit coupling. The less a crystal screens, the more exact exchange it needs. In our tests against 125 nonmagnetic solids' measured gaps, HSE06 was mostly nearer where PBE0 gave under 5 eV, which averaged 0.5 too wide. PBE0 was nearer above. Beyond 6.5 eV both fell short. The DFT code gives the levels and the moments, and our own scripts find the band edges among them.", "caveats": ["Spin–orbit coupling, which is left out, may narrow this gap. In our tests on 257 tellurides, pooled over methods from PBE and r²SCAN to hybrids and G₀W₀, it took 0.2 eV off the gap in the median, and up to 0.6."]}, "notes": ["The DFT code calculated the crystal as relaxed in r²SCAN+rVV10, with no atom moved, in r²SCAN0, which has 25% exact exchange at every range, with the rest of exchange and correlation from r²SCAN."], "values": {"band_gap_by_r²SCAN0_in_eV": 3.35}, "structure": {"cell": {"a": 6.666}, "sites": [["Sr", "4a", 0, 0, 0], ["Te", "4b", 0.5, 0.5, 0.5]], "relaxed_in": "r²SCAN+rVV10", "starting_structure": "a calculated one from the Materials Project"}, "notes_on_the_results": {"notes": ["Band gap (r²SCAN0): 3.35 eV, indirect, from Γ to X. The least direct gap is 4.20 eV, at X. Spin–orbit coupling, which is left out, may narrow this gap. In our tests on 257 tellurides, pooled over methods from PBE and r²SCAN to hybrids and G₀W₀, it took 0.2 eV off the gap in the median, and up to 0.6. r²SCAN+rVV10's own gap is 2.08 eV, and its least direct gap is 2.83 eV."]}, "run_times": {"this_calculation": ["r²SCAN0 single point with band energies (2 atoms, 5×5×5 k-mesh, bands at 1 k-point): 5 s on 16 vCPUs (AMD EPYC)."]}}